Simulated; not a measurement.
{"formula": "Ba2Au2AsP", "space_group": "P-6m2", "property": "band gap", "method": {"name": "HSE06, without phonons or spin–orbit coupling, but for the values that name the coupling", "program": "dft", "known_error": "In our tests HSE06 closed several narrow gaps, of up to 0.3 eV, and an optical one of 0.75 eV. A zero can also be false where the real crystal has a lower symmetry."}, "caution": "The crystal's structure or ground state is in some doubt; see the notes after the results.", "structure": {"cell": {"a": 4.488, "c": 9.024}, "sites": [["Ba", "2g", 0, 0, 0.2458], ["Au", "1c", "1/3", "2/3", 0], ["Au", "1f", "2/3", "1/3", 0.5], ["As", "1d", "1/3", "2/3", 0.5], ["P", "1e", "2/3", "1/3", 0]], "relaxed_in": "r²SCAN+rVV10", "starting_structure": "a calculated one from the Open Quantum Materials Database"}, "values": {"band_gap_eV": 0.0, "band_gap_with_spin_orbit_eV": 0.0}, "ground_state": {"method": "r²SCAN+rVV10", "program": "dft", "energy_above_hull_meV_per_atom": 6, "band_gap_eV": 0.0, "band_gap_with_spin_orbit_eV": 0.0, "magnetic_order": "none"}, "notes_on_the_results": {"notes": ["The valence and conduction bands overlap, by at least 0.15 eV.", "When HSE06 is made self-consistent with spin–orbit coupling, any gap is still under 0.05 eV.", "The remaining notes are on the crystal's structure and ground state.", "The ground state's bands, in r²SCAN+rVV10, touch or overlap only slightly, and that functional can close a real gap."]}, "run_times": {"this_property": ["HSE06 single point with band energies (6 atoms, 108 k-points, bands at 4 k-points): 34 s on 16 vCPUs (AMD EPYC).", "HSE06+SOC single point with band energies (6 atoms, 108 k-points, bands at 2 k-points): 3.7 min on 16 vCPUs (AMD EPYC).", "Together these used 69 vCPU-minutes."]}}